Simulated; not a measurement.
{"material": "A free film of wurtzite (P6₃mc) ZnO with (0001) faces, 6 layers of cations thick, in a 2×2 cell, at its crystal's own lattice, with 4 × (OH⁻ added on the polarisation's positive face and H⁺ added on its negative one) in the cell", "series": ["A free film of a compound in the phase wurtzite (P6₃mc) with (0001) faces, 6 layers of cations thick, in a 2×2 cell, at its crystal's own lattice, with 4 × (OH⁻ added on the polarisation's positive face and H⁺ added on its negative one) in the cell. What changes is the compound.", "A free film of wurtzite (P6₃mc) ZnO with (0001) faces, 6 layers of cations thick, in a 2×2 cell, at its crystal's own lattice. What changes is what cancels the polarisation's bound charge.", "A free film of wurtzite (P6₃mc) ZnO with (0001) faces, 6 layers of cations thick, in a 2×2 cell, at its crystal's own lattice, with n × (OH⁻ added on the polarisation's positive face and H⁺ added on its negative one) in the cell. What changes is the number n."], "method": "Plane-wave PAW DFT in VASP 6.6.1, with static nuclei and a 600 eV cutoff, on a neutral periodic film of Zn24O28H8 with 14 Å of vacuum and a dipole correction. It was cut from the crystal's r²SCAN+rVV10 structure (indexed on a cell of 3.231, 3.231 and 5.200 Å at 90.0°, 90.0° and 120.0°), with a face of 6.461 × 6.461 Å at 60.0°. Energies are on a 3×3 k-mesh. There is no vibrational energy, substrate or electrode. The learned potential PET-MAD, with an electrostatic term of ours, relaxed 1348 arrangements of a face on 1 cut of the crystal, with the inside held, and then 28 whole films. With its steps, r²SCAN+rVV10 relaxed 8 structures, and this is the lowest that keeps the phase. The others ended +0.00, +0.00, +0.10, +0.31, +0.31, +0.40 and +0.40 eV from it. One that only DFT keeps may have little or no barrier against leaving its phase. No larger cell was searched, and no other phase unless the film fell into it. Its cations were cut only as they can be in the face's smallest cell. Every atom was free, with no symmetry. The other functionals' values are single points on that structure and on its crystal's. By our own marks, a film keeps its phase if at most a twentieth of its middle layers' bonds break, as few are new, and as vectors they lie within 0.28 Å of the crystal's on average. A bond that moves by over 1.2 Å counts as broken.", "known_errors": ["We have no measured energy for this sort of ending.", "The crystals' ionisation energies in HSE06, one-shot or self-consistent, against 9 from photoemission on oxides and GaN: 7% off on average (our mark is 10%), and 3 are too large in size; the changes between them are 71% off (mark 50%), and 24 of 27 go the right way. This missed our marks.", "A search with twice the effort, from another seed, found a lower form, by over 0.02 J/m², in 3 of 34 films with an ending or moved ions that keep their phase. The largest gain was 0.09 J/m², or 8% of their mean surface energy.", "The records give the forms so found, but a film with no such start may have missed as much.", "With hydrogen on the faces, the levels depend on which of several nearly tied arrangements is lowest. In 33 of our first 94 watered films with several forms, those within 0.1 eV of each other differed by over 0.5 eV in the vacuum's step, and by up to 1.9 eV, or 30% of an ionisation energy.", "In PBEsol, Quantum ESPRESSO's energies for each area differ from VASP's by 1.1% on average, in 82 of our bare films.", "On average over the 27 of our bare ZnO films that had both, one-shot HSE06 differs from self-consistent HSE06 by 0.4% in the energy for each area, +0.32 eV (+5.0%) in the ionisation energy and +0.09 eV (+3.4%) in the gap."], "doubts": ["Some of these results are doubtful; see the notes after them."], "thickness_at_the_crystal's_density_nm": 1.56, "r²SCAN+rVV10_phase": "Of the 48 bonds that its middle has as cut, it has broken 0, and it has made 0 new. As vectors they lie 0.04 Å from the crystal's. The coordination there is 4.0. So it keeps its phase.", "energies": {"about": "The film's energy over that of its crystal and the gases, for the area of its two faces, so it's their mean. The cell takes up 4 H2O, as free molecules at 0 K.", "excess_energy_J_per_m2": {"r²SCAN+rVV10": 1.234, "r²SCAN": 1.171, "PBEsol": 1.076, "LDA": 1.038, "spread_as_percent_of_the_main_value": 16}, "the_compound's_usual_phase": "wurtzite (P6₃mc)", "the_film's_energy_over_that_phase's_crystal_and_the_gases_meV_per_cation": {"r²SCAN+rVV10": 232.0, "r²SCAN": 220.3, "PBEsol": 202.3, "LDA": 195.3}, "energy_of_the_change_from_the_bare_film_eV": {"for": "each pair of charges", "r²SCAN+rVV10": -0.855, "r²SCAN": -0.767, "PBEsol": -0.654, "LDA": -0.704, "methods_agree_on_the_sign": "yes"}}, "r²SCAN+rVV10_stress": {"about": "The film's stress beyond its crystal's, as the mean of its two faces. It's positive where a face would shrink, and x is along the cell's first axis.", "excess_stress_N_per_m": {"xx": 4.26, "yy": 4.31, "xy": 0.09}}, "r²SCAN+rVV10_polarisation": {"the_crystal's_bound_charge_by_formal_charges": "1.92 e on each face of the cell (85 μC/cm²), positive on the top", "opposite_charge_of_the_moved_ions_e": 4, "cations'_mean_shift_against_the_anions_along_x_y_and_the_normal_A": {"in_the_crystal": [0.0, 0.0, 0.624], "in_the_film's_middle": [0.0, 0.0, 0.651]}, "about_that_shift": "The film's is the crystal's, plus the mean change in each middle cation's offset from the centre of the 5 anions that are its nearest in the unstrained crystal.", "that_shift_in_the_middle_along_the_crystal's_as_percent_of_it": 104}, "levels_eV": {"the_top's_vacuum_over_the_bottom's": {"r²SCAN+rVV10": -0.05, "r²SCAN": -0.03, "PBEsol": -0.17, "LDA": -0.18}, "a_triplet's_energy_over_this_state_in_r²SCAN+rVV10": "about -0.2. "}, "r²SCAN+rVV10_structure": {"about": "Coordinations are Hoppe's effective ones, with their weighted bond lengths. An anion's charge is Bader's, with its hydrogens'. A face's anions are those down to 1.2 Å under its outer layer of cations.", "space_group_within_0.05_A": "Cm", "its_cut_leaves_two_like_faces": false, "the_crystal": {"coordination": 4.0, "bond_A": 1.969, "bader_charge_e": 1.27, "anions": ["8 O on 4 cations at 1.97 Å, -1.27 e"]}, "layers_of_cations_from_the_top": {"coordination": [6.0, 3.9, 4.0, 4.0, 4.0, 3.1], "bond_A": [2.113, 1.964, 1.97, 1.971, 1.972, 2.013], "bader_charge_e": [1.41, 1.29, 1.27, 1.27, 1.27, 0.97]}, "spacings_between_them_A": [2.83, 2.65, 2.611, 2.608, 2.604], "their_changes_from_the_crystal's_percent": [8.8, 1.9, 0.4, 0.3, 0.1], "each_face's_anions_and_any_foreign_ones_inside": {"top": ["4 O on 4 cations at 2.04 Å, -1.13 e", "4 OH on 3 cations at 2.15 Å, -0.65 e"], "bottom": ["1 O on 3 cations at 1.97 Å, -1.26 e", "2 OH on 3 cations at 2.09 Å, -0.65 e", "1 OH2 on 0 cations, -0.04 e"]}, "cell_A": [[6.461, 0.0, 0.0], [3.231, 5.596, 0.0], [0.0, 0.0, 32.8]], "fractional_positions": {"H": "0.5008 0.9965 0.7868; 0.5009 0.4968 0.7868; 0.0012 0.9965 0.7868; 0.0009 0.4967 0.7867; 0.8575 0.3580 0.2733; 0.8574 0.7834 0.2733; 0.1637 0.4174 0.2603; 0.1013 0.4485 0.2132", "O": "0.5010 0.4969 0.7575; 0.5010 0.9968 0.7575; 0.0012 0.9968 0.7574; 0.0010 0.4969 0.7574; 0.6674 0.1642 0.6966; 0.1675 0.1641 0.6966; 0.1675 0.6643 0.6966; 0.6673 0.6643 0.6966; 0.8339 0.3319 0.6174; 0.8339 0.8321 0.6174; 0.3341 0.3319 0.6173; 0.3340 0.8320 0.6172; 0.6676 0.6656 0.5380; 0.1666 0.6656 0.5380; 0.1666 0.1666 0.5380; 0.6669 0.1659 0.5378; 0.3335 0.8326 0.4599; 0.8330 0.8331 0.4580; 0.8330 0.3327 0.4580; 0.3340 0.3324 0.4580; 0.1674 0.1635 0.3796; 0.1674 0.6681 0.3796; 0.6641 0.6675 0.3791; 0.6677 0.1656 0.3770; 0.8360 0.3381 0.3022; 0.8360 0.8249 0.3021; 0.3187 0.3401 0.3010; 0.0281 0.4851 0.2397", "Zn": "0.3342 0.8306 0.7249; 0.3342 0.3306 0.7249; 0.8342 0.3306 0.7249; 0.8342 0.8306 0.7249; 0.6673 0.1654 0.6387; 0.1674 0.1652 0.6386; 0.1674 0.6655 0.6386; 0.6671 0.6655 0.6386; 0.8335 0.3324 0.5579; 0.8335 0.8330 0.5579; 0.3339 0.3325 0.5579; 0.3335 0.8326 0.5576; 0.6689 0.6649 0.4783; 0.1656 0.6648 0.4783; 0.1656 0.1684 0.4782; 0.6667 0.1660 0.4780; 0.3325 0.8333 0.4007; 0.8331 0.8333 0.3980; 0.8331 0.3326 0.3980; 0.3338 0.3326 0.3980; 0.6022 0.6985 0.3202; 0.2006 0.1245 0.3199; 0.2006 0.6738 0.3199; 0.6490 0.1751 0.3172"}}, "notes_on_the_results": {"doubts": ["The gap of the film is closed in r²SCAN+rVV10, so electrons may have moved between its faces or into empty states. Its k-mesh is then too coarse, so its energies and the vacuum's step are unsure, and no band edge is given.", "A triplet of the film lies 0.17 eV lower in r²SCAN+rVV10. The values are those without spin.", "By formal charges, the crystal's polarisation and any moved ions leave over 11 μC/cm² on each face. So its energy and stress include those of the field and the changed polarisation throughout it, and aren't its faces' own.", "The bare film that its change counts from is only metastable, 0.14 J/m² over one that has left the phase, in r²SCAN+rVV10.", "Some of its molecules are on no cation, and can turn at little cost, so its levels and the vacuum's step are those of just one of many nearly tied arrangements."]}, "run_times": ["a crystal's r²SCAN+rVV10 relaxation in VASP, with steps from PET-MAD (4 atoms): 283 s on 8 vCPUs (AMD EPYC).", "a search of the faces with the learned potential PET-MAD, 5 runs (12 to 60 atoms): 183 to 1,014 s each on 16 vCPUs (AMD EPYC, Intel Xeon).", "a film's r²SCAN+rVV10 relaxation in VASP, with steps from PET-MAD, 16 runs (60 atoms): 1,561 to 10,143 s each on 32 vCPUs (AMD EPYC, Intel Xeon).", "relaxations with the learned potential PET-MAD, 2 runs (12 to 60 atoms): 30 to 38 s each on 8 vCPUs (AMD EPYC).", "a film's single points in VASP, in r²SCAN+rVV10, r²SCAN, PBEsol and the LDA, with Bader's charges by critic2 (60 atoms): 3,827 s on 32 vCPUs (AMD EPYC).", "a film's r²SCAN+rVV10 single point in VASP, as a triplet (60 atoms): 2,587 s on 32 vCPUs (AMD EPYC).", "a crystal's single points in VASP, in r²SCAN+rVV10, r²SCAN, PBEsol and the LDA, with Bader's charges by critic2 (16 atoms): 358 s on 16 vCPUs (Intel Xeon).", "a crystal's single points in VASP, in r²SCAN+rVV10, r²SCAN, PBEsol and the LDA, with Bader's charges by critic2, 2 runs (4 atoms): 164 to 258 s each on 8 vCPUs (AMD EPYC).", "a film's r²SCAN+rVV10 relaxation in VASP, with steps from PET-MAD, 10 runs (12 atoms): 324 to 2,549 s each on 8 vCPUs (AMD EPYC, Intel Xeon).", "a film's single points in VASP, in r²SCAN+rVV10, r²SCAN, PBEsol and the LDA, with Bader's charges by critic2 (12 atoms): 905 s on 8 vCPUs (AMD EPYC).", "a film's r²SCAN+rVV10 single point in VASP, as a triplet (12 atoms): 965 s on 8 vCPUs (AMD EPYC).", "a molecule's r²SCAN+rVV10 relaxation in VASP, and its single points in the other functionals (3 atoms): 457 s on 16 vCPUs (AMD EPYC).", "a crystal's one-shot HSE06 single point in VASP, after one in r²SCAN+rVV10 (4 atoms): 370 s on 8 vCPUs (AMD EPYC).", "a crystal's one-shot HSE06 single point in VASP, after one in r²SCAN+rVV10 (16 atoms): 521 s on 16 vCPUs (AMD EPYC)."]}